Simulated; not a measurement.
{"formula": "Cr4Rh7Pt", "space_group": "P-1", "property": "altermagnetism and spin splitting", "method": {"name": "r²SCAN", "program": "dft", "known_error": "Its classing of a given order agreed with a second analysis for all 137 antiferromagnets in our tests, so it is as sure as the calculated order and structure."}, "notes": ["The values leave out spin–orbit coupling.", "The remaining notes are on the crystal's structure and ground state.", "r²SCAN puts the magnetic metals Cr, Fe and Co too low in energy beside many of their compounds, so one that has been made can seem unstable, most of all where that element is among its competing phases.", "r²SCAN can give a metal moments that are too large, or that the real one lacks, and can choose the wrong order.", "r²SCAN's large moments on Cr made several metals' volumes over 5% too large in our tests."], "structure": {"cell": {"a": 4.682, "b": 5.356, "c": 7.097, "alpha": 79.04, "beta": 71.04, "gamma": 89.83}, "sites": [["Cr", "2i", 0.1715, 0.9193, 0.3334], ["Cr", "2i", 0.3327, 0.3366, 0.6653], ["Rh", "1a", 0, 0, 0], ["Rh", "2i", 0.1656, 0.4126, 0.3409], ["Rh", "2i", 0.3338, 0.8383, 0.6593], ["Rh", "2i", 0.5007, 0.2477, 0.9968], ["Pt", "1c", 0, 0.5, 0]], "relaxed_in": "r²SCAN", "starting_structure": "a calculated one from the Alexandria database"}, "values": {"is_altermagnet": false, "largest_spin_moment_within_a_sphere_μB": 2.81}, "ground_state": {"method": "r²SCAN", "program": "dft", "energy_above_hull_meV_per_atom": 83, "magnetic_order": "antiferromagnetic"}, "notes_on_the_results": {"notes": ["In the calculated order, spins are opposed in all of the Cr2–Cr2 pairs at 2.66 Å and in all of the Cr1–Cr1 pairs at 2.69 Å. An element's sites are numbered as they come in the structure. The real crystal's pattern can be another.", "It isn't an altermagnet, since an inversion takes one spin's atoms to the other's, which makes the two spins' bands the same at every k-point. None of the orders that were searched is one."]}}